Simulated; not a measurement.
{"formula": "Sb2Te3", "space_group": "R-3m", "property": "a calculation that gave no result", "of": "the electronic and static permittivities, Born charges and optical vibrations at Γ", "method": {"name": "the dielectric response, starting from the crystal as relaxed in r²SCANh", "program": "our DFT code", "in_general": "Perturbation theory gives the electronic permittivity and Born charges, without dispersion corrections. Where it can't take the ground state's functional, the crystal is relaxed in another. Harmonic vibrations give the ions' part. Against measurements, r²SCAN's electronic permittivity was typically 5% off (HSE06's 2%), at worst 31% high or 66% low, and the top frequency 3%. Across 120 crystals, r²SCAN's static permittivity was typically 4% off below 20, and 21% above. Our DFT code gives the electrons' response and force constants. A repeat uses VASP. Our own scripts take slopes where VASP gives only forces or Berry phases, impose symmetry and sum rules, find the modes, and apply Gonze and Lee's formulas."}, "notes": ["Its times may leave out other runs that it had begun."], "structure": {"cell": {"a": 4.284, "c": 32.202}, "sites": [["Sb", "6c", 0, 0, 0.3949], ["Te", "3a", 0, 0, 0], ["Te", "6c", 0, 0, 0.2195]], "relaxed_in": "r²SCANh", "starting_structure": "a measured one from the Crystallography Open Database"}, "notes_on_the_results": {"notes": ["It was stopped before it finished."]}, "run_times": {"this_calculation": ["Our DFT code, r²SCANh DFPT Γ-point phonons with their ground state (5 atoms, 121 k-points): 46 min on 16 vCPUs (AMD EPYC).", "Our DFT code, r²SCAN DFPT Γ-point phonons with their ground state, 2 runs (5 atoms): 3.8 min (121 k-points) and 4.3 min (338 k-points) on 16 vCPUs (Intel Xeon).", "Our DFT code, r²SCANh single point (5 atoms, 50 k-points): 59 s on 16 vCPUs (Intel Xeon).", "Our DFT code, r²SCANh DFPT permittivity and Born charges with their ground state (5 atoms, 50 k-points): 11 min on 16 vCPUs (Intel Xeon).", "Our DFT code, r²SCANh DFPT permittivity and Born charges with their ground state, unfinished (5 atoms, 256 k-points): 5.0 h on 16 vCPUs (AMD EPYC).", "Together these used 98 vCPU-hours."]}}